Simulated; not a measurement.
{"step": "MoCp2* → Mo(cyclo[CCHCHCHCH])(Cp)* + H*", "abbreviations": {"Cp": "cyclopentadienyl, C5H5"}, "face": "Mo(321)", "about": "Part of a network of reactions for the thermal atomic layer deposition of Mo on itself. The slab was cut from the crystal at rev-vdW-DF2's lattice (a = 3.149 Å), and is 8.2 Å thick, with its lowest 45% of atoms held. It has narrow (110) terraces, between close-packed steps. In rev-vdW-DF2's tests of this slab with Cl, CO and an adatom, a finer k-mesh than the energies' moved an energy of adsorption by up to 0.02 eV (0.9%), a wider cell (where the site was the same) by 0.010 eV (0.5%), and more held layers by 0.007 eV (0.4%), where the percentages are of those energies' mean size.", "method": "Plane-wave PAW DFT in our DFT code. rev-vdW-DF2 made the structures and vibrations, from starts that learned potentials proposed, and r²SCAN+rVV10, optB88-vdW and RPBE are single points on those structures. optB88-vdW is close kin to rev-vdW-DF2, so their agreement shows little, and RPBE has no dispersion, so it binds large fragments too weakly. A star marks what is adsorbed. Each fragment is alone in its cell on a clean face, where a film that grows is crowded and rough. Energies are electronic, with no zero-point energy unless they say so. The slab is Mo99, with its lowest 45 atoms held, in a cell of 1.67 nm² by 25 Å, with a dipole correction. Its k-mesh is 2×2 shifted for structures and 2×2 shifted for energies, which are extrapolated from a Gaussian smearing of 0.2 eV. Each energy had a search for lower electronic states. rev-vdW-DF2's also tested for a magnet, and the other methods have spin only where it found one. Wavenumbers are with the slab held still, so by the reduced mass the stretch of a bond to one of its atoms is too low, by up to about half where that atom is much the lighter. Reactants and products are each at their lowest found, and apart, from runs that aren't among those timed here. Atoms count as bonded within 1.22 times the sum of their covalent radii plus 0.1 Å, and hollows of different stacking aren't told apart.", "search": "The learned potential PET-MAD began 18 scans and 40 guesses with the bonds half made, and refined the lowest, which it also tried at 24 other places. Another learned potential climbed from 32 copies of the lowest tops. A second search began from a low pose of MoCp2* that DFT had relaxed. DFT tried 3 of the lowest paths, and a lower one may exist. Moves between sites and conformers are taken to be faster than the step. One calculator jumped between all these structures, which is the likely cause of any warning on its trajectory's energy.", "known_errors": ["Against 15 barriers of small molecules on Ru, Rh, Ir and NiAl, derived from measurements (three are those of functionals that match molecular beams, one of them RPBE), the mean absolute error was 0.41 eV (46% of the mean size) in rev-vdW-DF2, 0.50 (55%) in r²SCAN+rVV10, 0.35 (39%) in optB88-vdW and 0.16 (18%) in RPBE. On average rev-vdW-DF2 put the 7 from the gas 0.56 eV (77%) too low, the 5 splittings on the surface 0.29 eV (31%) too low and the 3 recombinations 0.28 eV (22%) too high. In rev-vdW-DF2, 29 differences between them of over 0.2 eV (0.87 on average) were 58% off, and 86% had the right sign. So rev-vdW-DF2 missed our pass mark (0.2 eV and 25%, with differences under 50% off and 85% right in sign). RPBE met it. Trends between faces are barely tested. No measured case had a halogen, a precursor or a large ligand, or was on Mo or a silicide.", "In all 26 whole reactions that were checked against tabulated enthalpies (of metal halides, carbonyls and RuO₄), all four methods put the way from the gaseous precursor to the film too far uphill, by a mean 1.6 to 1.9 eV a molecule (47% to 57% of the mean size). Their spread doesn't show this error, and how it's shared among the steps is unknown.", "A random 162 steps were searched again on PET-MAD alone, about three times as hard and from another seed. In rev-vdW-DF2 its top was over 0.1 eV lower (about 14% of a typical barrier) in 24, and that much higher in 11. Only 10 of the lower ones were converged saddles that lead to the products, and those were at most 0.5 eV lower.", "As a test of the program alone, VASP made r²SCAN+rVV10 single points on the same structures for 1099 steps of smaller fragments without spin. Its barriers differed from our DFT code's by a mean 0.004 eV (0.6% of their mean size), and by at most 0.03."], "outcome": "The top is a saddle that was converged on DFT's forces, with a negative curvature along its mode. DFT relaxations from its two sides gave the structures before and after it. Those could stop at 0.05 eV/Å, so either may be a shelf and no true minimum.", "top_above_the_reactants_eV": {"rev-vdW-DF2": 0.5, "r²SCAN+rVV10": 0.56, "optB88-vdW": 0.53, "RPBE": 0.53, "range": "0.06 eV, 11% of their mean size (0.06 eV without RPBE)"}, "reaction_energy_eV": {"rev-vdW-DF2": -0.58, "r²SCAN+rVV10": -0.56, "optB88-vdW": -0.73, "RPBE": -1.01, "range": "0.45 eV, 62% of their mean size (0.17 eV without RPBE)", "signs": "agree"}, "rates": {"about": "By transition-state theory, at kT/h over the highest in free energy of the top and the two sides, with no tunnelling, diffusion or count of equivalent paths. Where two fragments meet, a constant is per site, and is to be multiplied by both coverages. The adsorbate's atoms vibrate harmonically on a rigid slab, with imaginary modes and those under 50 cm⁻¹ raised to that, which understates the entropy of what is loosely bound.", "°C": [200, 300, 400], "forward": {"rev-vdW-DF2_zero_point_change_to_the_top_eV": -0.16, "rev-vdW-DF2_prefactor_over_the_top_at_300_°C_per_s": "2.2e+13", "log10_rate_constant_per_s": {"rev-vdW-DF2": [9.6, 10.3, 10.9], "r²SCAN+rVV10": [9.0, 9.9, 10.5], "optB88-vdW": [9.3, 10.1, 10.6], "RPBE": [9.3, 10.1, 10.6], "range": [0.6, 0.4, 0.4], "range_without_RPBE": [0.6, 0.4, 0.4]}}, "backward": {"rev-vdW-DF2_zero_point_change_to_the_top_eV": -0.13, "rev-vdW-DF2_prefactor_over_the_top_at_300_°C_per_s": "7.3e+12", "log10_rate_constant_per_s": {"rev-vdW-DF2": [2.5, 4.4, 5.8], "r²SCAN+rVV10": [2.2, 4.1, 5.5], "optB88-vdW": [0.6, 2.8, 4.4], "RPBE": [-2.3, 0.4, 2.3], "range": [4.8, 4.0, 3.5], "range_without_RPBE": [1.9, 1.6, 1.4]}}}, "in_rev-vdW-DF2": {"apart": {"MoCp2*": "Mo to 6 Mo; C to 2 Mo (×2); C to 1 Mo (×5); C to 3 Mo (×2); H to 1 Mo (×2)", "Mo(cyclo[CCHCHCHCH])(Cp)*": "Mo to 6 Mo; C to 1 Mo (×5); C to 2 Mo (×2)", "H*": "H to 2 Mo"}, "along_the_path": {"before": {"eV_against_the_top_on_the_structures_mesh": -0.5, "parting_C16–H17_Å": 1.14, "bonded": "Mo to 6 Mo; C to 2 Mo (×2); C to 1 Mo (×5); C to 3 Mo (×2); H to 1 Mo (×2)"}, "top": {"eV_against_the_top_on_the_structures_mesh": 0.0, "parting_C16–H17_Å": 1.64, "bonded": "Mo to 6 Mo; C to 2 Mo (×2); C to 1 Mo (×5); C to 3 Mo (×2); H to 1 Mo (×2)"}, "after": {"eV_against_the_top_on_the_structures_mesh": -0.93, "parting_C16–H17_Å": 2.7, "bonded": "Mo to 6 Mo; C to 2 Mo (×2); C to 1 Mo (×5); C to 3 Mo (×2); H to 3 Mo; H to 1 Mo"}}, "at_the_top": {"bonds_to_the_slab_Å": {"Mo1–Mo(s)": [2.46, 2.63, 2.79, 2.83, 2.97, 3.11], "C2–Mo(s)": [2.45, 2.51], "C4–Mo(s)": [2.4, 2.66], "C6–Mo(s)": [2.29], "C8–Mo(s)": [2.33], "C10–Mo(s)": [2.38], "C14–Mo(s)": [2.32], "C16–Mo(s)": [2.17, 2.35, 2.38], "H17–Mo(s)": [1.8], "C18–Mo(s)": [2.32, 2.37, 2.43], "H19–Mo(s)": [2.08], "C20–Mo(s)": [2.27]}, "own_bonds_Å": {"C2–C4": 1.43, "Mo1–C6": 2.65, "C4–C6": 1.44, "C6–C8": 1.44, "C2–C10": 1.44, "C8–C10": 1.42, "Mo1–C12": 2.22, "Mo1–C14": 2.54, "C12–C14": 1.45, "C14–C16": 1.49, "C16–C18": 1.54, "C18–H19": 1.15, "Mo1–C20": 2.64, "C12–C20": 1.46, "C18–C20": 1.51}, "bader_charge_e": -1.82, "bader_charges_e": {"Mo1": 0.38, "C2": -0.21, "C4": -0.18, "C6": -0.21, "C8": -0.13, "C10": -0.13, "C12": -0.21, "C14": -0.23, "C16": -0.47, "C18": -0.4, "C20": -0.25}, "work_function_eV": {"clean": 4.46, "with_it": 3.83}, "d_band_centre_of_the_bonded_atoms_when_clean_eV": -0.19, "largest_move_of_a_slab_atom_Å": 0.39, "wavenumbers_cm-1": "1019i 62 84 115 120 154 155 186 232 238 261 282 284 295 313 362 400 523 539 549 557 678 696 710 741 756 764 776 784 795 832 843 848 864 884 955 960 968 986 1013 1023 1028 1039 1073 1103 1195 1214 1269 1275 1306 1334 1369 1382 1595 2435 2951 2975 2980 3001 3054 3078 3130 3165", "structure_Å": "Mo1 0.00 0.00 0.78; C2 4.04 -1.48 2.09; H3 5.14 -1.48 2.02; C4 3.20 -0.33 2.21; H5 3.51 0.71 2.23; C6 1.87 -0.81 2.49; H7 1.06 -0.16 2.87; C8 1.92 -2.24 2.59; H9 1.12 -2.90 2.93; C10 3.25 -2.66 2.29; H11 3.63 -3.68 2.31; C12 -1.42 -0.66 2.35; H13 -1.24 -0.37 3.39; C14 -2.43 -0.02 1.52; H15 -2.97 0.84 1.93; C16 -3.11 -1.00 0.63; H17 -4.70 -1.28 0.94; C18 -2.42 -2.35 0.93; H19 -3.18 -3.06 1.40; C20 -1.29 -2.03 1.87; H21 -0.97 -2.81 2.58; Mo(s) -0.21 -0.80 -1.53; Mo(s) 2.12 0.60 -1.41; Mo(s) 0.09 2.19 -0.66; Mo(s) -2.26 0.78 -0.65; Mo(s) 2.29 -1.60 0.38; Mo(s) -0.22 -2.87 0.06; Mo(s) 4.69 -0.24 0.00; Mo(s) -2.65 -2.13 -1.41; Mo(s) -4.76 -0.50 -0.69; Mo(s) -2.56 -4.47 0.01"}}, "notes": ["Whatever has over nine atoms other than H is in a wider cell than the rest. Each energy is taken against its own cell's clean slab."], "doubts": ["Some of these results are doubtful; see the notes after them."], "notes_on_the_results": {"doubts": ["MoCp2* has a ring that lies on the slab, and holds its Mo by only one carbon, so it's well on the way to splitting.", "Mo(cyclo[CCHCHCHCH])(Cp)* has a ring that lies on the slab, and holds its Mo by only one carbon, so it's well on the way to splitting."]}, "run_times": ["a search for a fragment's poses with the learned potential PET-MAD (120 atoms): 1,013 s on 16 vCPUs (AMD EPYC).", "a search for a step's saddles with the learned potential PET-MAD, 2 runs (120 atoms): 825 to 986 s each on 16 vCPUs (AMD EPYC).", "rev-vdW-DF2 search for a saddle and its ends in our DFT code, with the learned potential PET-MAD choosing the steps, 2 runs (120 atoms): 1,447 to 1,637 s each on 16 vCPUs (AMD EPYC).", "rev-vdW-DF2 relaxation of a slab in our DFT code (99 atoms): 82 s on 16 vCPUs (AMD EPYC).", "rev-vdW-DF2 single point on a slab in our DFT code, with a search for lower electronic states, 3 runs (99 to 120 atoms): 57 to 939 s each on 16 vCPUs (AMD EPYC).", "r²SCAN+rVV10 single point on a slab in our DFT code, with a search for lower electronic states, 2 runs (99 to 120 atoms): 197 to 353 s each on 16 vCPUs (AMD EPYC).", "optB88-vdW single point on a slab in our DFT code, with a search for lower electronic states, 2 runs (99 to 120 atoms): 83 to 90 s each on 16 vCPUs (AMD EPYC).", "RPBE single point on a slab in our DFT code, with a search for lower electronic states, 2 runs (99 to 120 atoms): 51 to 61 s each on 16 vCPUs (AMD EPYC).", "searches for saddles and their ends with a learned potential, and not DFT (120 atoms): 23 s on one shared H100.", "rev-vdW-DF2 force constants of an adsorbate by finite differences in our DFT code, 4 runs (120 atoms): 1,123 to 1,630 s each on 16 vCPUs (AMD EPYC, Intel Xeon)."]}